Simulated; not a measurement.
{"formula": "BaRh2Si9", "space_group": "C2/c", "property": "effective masses", "method": {"name": "r²SCAN without spin–orbit coupling or phonons, as the bare bands' conductivity masses, averaged over each edge's carriers at 300 K", "program": "The DFT code and BoltzTraP2 26.3.1", "known_error": "We have no test on the edges of a gap that may lie between d levels, whose masses depend strongly on the functional."}, "notes": ["A carrier's mass is the harmonic mean over directions.", "The distance to the next band is the least at one k-point, among the states within 0.1 eV of the edge.", "Coordinates of k are in the reciprocal axes of the conventional cell.", "The remaining notes are on the crystal's structure and ground state.", "In an intermetallic compound, boride, carbide or silicide of a transition metal, the gap in r²SCAN can be too wide as well as too narrow."], "caution": "Some of these results are doubtful; see the notes after them.", "structure": {"cell": {"a": 6.235, "b": 21.366, "c": 6.249, "beta": 90.36}, "sites": [["Ba", "4e", 0, 0.1869, 0.25], ["Rh", "4e", 0, 0.569, 0.25], ["Rh", "4e", 0, 0.9318, 0.25], ["Si", "4e", 0, 0.7504, 0.25], ["Si", "8f", 0.0006, 0.3402, 0.5248], ["Si", "8f", 0.1264, 0.0435, 0.1113], ["Si", "8f", 0.128, 0.4555, 0.3889], ["Si", "8f", 0.2267, 0.159, 0.7528]], "relaxed_in": "r²SCAN", "starting_structure": "a calculated one from the Materials Project"}, "values": {"electron_mass_mₑ": 0.76, "electron_masses_by_direction_mₑ": {"at 7° from a": 0.54, "along b": 0.65, "at 7° from the normal to the ab plane": 1.8}, "electron_density_of_states_mass_mₑ": 1.2, "effective_density_of_conduction_states_at_300_K_per_cm3": 3.4e+19, "conduction_bottom_at": "near k = (0.02, 1, 0.14)", "distance_to_the_next_conduction_band_eV": 0.67, "hole_mass_mₑ": 0.39, "hole_masses_by_direction_mₑ": {"along b": 0.17, "at 17° from the normal to the ab plane": 0.98, "at 17° from a": 1.4}, "hole_density_of_states_mass_mₑ": 0.89, "effective_density_of_valence_states_at_300_K_per_cm3": 2.1e+19, "valence_top_at": "near k = (0.06, 0, 0.31)", "distance_to_the_next_valence_band_eV": 0.04}, "ground_state": {"method": "r²SCAN", "program": "dft", "energy_above_hull_meV_per_atom": 11, "magnetic_order": "none"}, "notes_on_the_results": {"notes": ["The gap of these bands, 0.13 eV, is well under HSE06's with spin–orbit coupling, 0.34, but HSE06 can overstate the gaps of such compounds, so either may be the nearer."]}, "run_times": {"this_property": ["r²SCAN single point with band energies, 7 runs (24 atoms, 60 k-points): from 8 s (bands at 2 k-points) to 45 s (bands at 320 k-points) on 16 vCPUs (AMD EPYC), summing to 3.1 min.", "BoltzTraP2, band interpolation and Boltzmann transport (24 atoms, 6 bands, 784 irreducible k-points): 23 s on 4 vCPUs (AMD EPYC).", "Together these used 51 vCPU-minutes."]}}